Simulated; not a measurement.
{"what": "Modifying a surface, as before an etch: OH replaced by Cl, on hydroxylated bixbyite Y₂O₃(111), with 3.1 bridging OH per nm²", "coverage": "4 exchanges in the cell, which is 2.1 per nm², or 4 for each (1×1) cell of the unreconstructed face", "series": "The coverage changes, through 1, 2, 4 and 6 in the cell.", "method": "Plane-wave PAW DFT in our DFT code, with a smooth cutoff centred on 570 eV, a Γ-centred 2×2 mesh, a dipole correction, and Gaussian smearing of 0.02 eV, extrapolated to zero. Slabs and gases were relaxed in r²SCAN+rVV10. RPBE, rev-vdW-DF2 and HSE06 are single points on the r²SCAN+rVV10 structures and lattice, and of those only rev-vdW-DF2 has dispersion. The cell keeps the untreated lattice, so a modified layer can be strained. Energies have no zero-point, thermal or spin–orbit terms, and none is a barrier. Each slab's energy had a search for lower electronic states, spin-polarised ones included (a lighter one in HSE06). Each gas is the lowest of a few shapes, in each functional's own lowest spin, which needn't be the measured ground state.", "starting_surface": "Y₄₈H₁₂O₇₈, over 194.0 Å². The slab was cut from the bulk crystal, with 3 trilayers, of which the lowest is held. Water was split on it, at places that were sought with the learned potential PET-MAD and ranked in r²SCAN+rVV10. Its back has the same ending, which is held too.", "search": "Basin hopping with short anneals, on the learned potentials PET-MAD-XS and PET-MAD-S (1.6), which have no spin, tried 6,922 structures, with the added atoms on the surface, in its bonds and beneath it. The lowest structures with other added elements were also tried here, first on a learned potential. The surface's own atoms could move, but none was added or lost beyond the exchange, which fixes only the net composition. A structure didn't count if a molecule had come off (but for a hydride that hydrogen bonds hold), if two like added atoms had bonded, if one lay among the held atoms, or if it stood over 6 Å above the starting top. DFT calculated 16 of them and relaxed 12, with PET-MAD-S choosing the optimiser's steps. The lowest in this cell needn't be the real surface's form, nor one that it can reach.", "known_errors": "This surface's values haven't been checked against measurements. On elemental metals, r²SCAN+rVV10 overbound 14 measured adatoms by a mean 12% of their bonds (0.41 eV), and RPBE erred by 5%. Against nine measured enthalpies of reactions among main-group gases, the bare electronic energies were off by a mean 2% (0.16 eV) in r²SCAN+rVV10, 8% in RPBE, 5% in rev-vdW-DF2 and 2% in HSE06. Against four of tungsten's fluorides, which also lack spin–orbit coupling, r²SCAN+rVV10 overbound by a mean 7% (0.9 eV). Removal energies haven't been checked against measurements, and aren't etch rates. They can jump by several eV between coverages, with how well the hole heals. Of about 1,600 whose remaining atoms another calculation also reached, a fifth were over 10% lower with the rest in its lowest known form. RPBE's removal energies can be far below the others'. In one test each on Si, TiN and HfO₂, relaxing the slabs in RPBE at its own volume raised them by 1, 5 and 19% (up to 0.65 eV), which closed under a fifth of that difference. A second search, twice as hard and from another seed, ended over 0.05 eV a cell above or below the first in 3 of 78 plain overlayers, and in 33 of 76 rebuilt layers. Those 33 differed by a median 3% of the mean reaction energy (0.04 eV), and four by over 10%. On the same structures and one k-point, VASP differed from our DFT code by a mean 0.7% in both 173 reaction energies (0.01 eV) and 100 removal energies (0.03 eV).", "lowest_structure_in_r²SCAN+rVV10": "The added atoms lie on the surface, and break none of its back bonds.", "reaction_energies_eV (negative is downhill)": [{"reaction": "OH(surface) + HCl(g) → Cl(surface) + H₂O(g)", "mean_from_the_starting_surface": {"r²SCAN+rVV10": -0.93, "RPBE": -0.77, "rev-vdW-DF2": -0.83, "HSE06": -0.93}, "methods_on_its_sign": "they agree", "mean_from_2_to_4_in_the_cell": {"r²SCAN+rVV10": -0.77, "RPBE": -0.62, "rev-vdW-DF2": -0.69, "HSE06": -0.76}}, {"reaction": "OH(surface) + 1/2 Cl₂(g) → Cl(surface) + 1/2 O₂(g) + 1/2 H₂(g)", "mean_from_the_starting_surface": {"r²SCAN+rVV10": 0.6, "RPBE": 0.69, "rev-vdW-DF2": 0.73, "HSE06": 0.71}, "methods_on_its_sign": "they agree"}], "taking_off_an_atom": {"about": "The energy to take one atom of the surface into the gas, alone or with ligands from within 5 Å. PET-MAD-S ranked up to 12 unlike atoms that have enough within that reach, mostly with only their own and the nearest others, and DFT relaxed what the easiest of those left behind. That had no further search, so each value is an upper bound on its reaction's energy in this cell. A lone atom was taken from a modified site. Bonds and moves are net changes, since a like atom can drop into the hole. Only these products were tried.", "from_this_surface": [{"leaves_as": "YCl₃(g)", "its_unpaired_electrons_in_r²SCAN+rVV10": 0, "energy_eV": {"r²SCAN+rVV10": 12.08, "RPBE": 9.1, "rev-vdW-DF2": 11.2, "HSE06": 10.75}, "methods_on_the_sign": "they agree", "bonds_cut": {"Y–O": 5, "Y–Cl": 8}, "its_ligands": "It had 1 of its 3 ligands, and took 2 from other atoms.", "atoms_tried": 1, "largest_move_of_the_rest_Å": 0.57}]}, "the_modified_layer": {"about": "All in r²SCAN+rVV10, as means over each group. For the surface's own atoms, two numbers are the values before and after the modification. Bonds are judged by distance. A back bond joins two of the starting surface's atoms, other than H and terminal groups, and counts as broken once it's 25% longer or another atom has gone into it. ICOHP (more negative for a stronger covalent bond, and not a bond energy) and the bond order ICOBI come from our DFT code's own, still provisional projection, and compare only between bonds of the same elements. Bader's charges are left out where their basins are in doubt. Löwdin's depend on the projection, and show only trends. An H on an anion can lie near enough to Y to count as bonded to it, here and in the removals, which is only a contact.", "added_atoms": [{"atoms": "4 Cl, bonded to 3 Y", "height_over_those_Å": 1.84, "Bader_charge_e": -0.81, "Löwdin_charge_e": -0.4, "Cl–Y": {"length_Å": 2.894, "range_Å": [2.77, 3.05], "ICOHP_eV": -2.11, "ICOBI": 0.31}}], "lowest_and_highest_added_atom_over_the_starting_top_Å": [-0.51, -0.43], "mean_distance_to_the_nearest_like_added_atom_Å": {"Cl": 5.11}, "the_surface's_atoms": [{"atoms": "10 Y, bonded to 1 Cl of the added atoms", "rise_Å": -0.01, "Bader_charge_e": [2.23, 2.21], "change_of_Löwdin_charge_e": -0.04, "back_bonds_an_atom": {"before": 6.0, "kept": 5.0, "lost_in_the_exchange": 1.0}, "kept_back_bonds": {"to": "O", "length_Å": [2.276, 2.265], "ICOHP_eV": [-3.67, -3.73], "ICOBI": [0.495, 0.5]}}, {"atoms": "1 Y, bonded to 2 Cl of the added atoms", "rise_Å": -0.03, "Bader_charge_e": [2.24, 2.19], "change_of_Löwdin_charge_e": -0.11, "back_bonds_an_atom": {"before": 6.0, "kept": 4.0, "lost_in_the_exchange": 2.0}, "kept_back_bonds": {"to": "O", "length_Å": [2.239, 2.217], "ICOHP_eV": [-3.99, -4.15], "ICOBI": [0.531, 0.562]}}], "broken_back_bonds_in_the_cell": 0}, "levels_eV": {"about": "The edges are the highest filled and lowest empty levels on the mesh, from the vacuum over the top face. The whole slab's are often states of its untreated back, so the upper half's take only levels with a third or more of their weight above about the starting slab's middle, and can jump by 1 eV or more as a level crosses that share. They are a thin slab's, which may be surface states, and aren't the bulk's ionisation energy or electron affinity.", "edges": {"r²SCAN+rVV10": {"before": {"whole_slab": [-5.11, -1.26], "upper_half": [-5.11, -1.26]}, "after": {"whole_slab": [-6.39, -2.47], "upper_half": [-6.39, -1.88]}}, "HSE06": {"before": {"whole_slab": [-5.78, -1.14], "upper_half": [-5.78, -1.14]}, "after": {"whole_slab": [-7.09, -2.38], "upper_half": [-7.09, -1.66]}}}, "rise_of_the_vacuum_level_over_the_held_atoms'_potential": {"r²SCAN+rVV10": 1.28, "RPBE": 1.25, "rev-vdW-DF2": 1.24, "HSE06": 1.31}}, "other_structures": {"others_that_r²SCAN+rVV10_relaxed_to_within_0.01_to_0.2_eV_a_cell": 2, "some_with_other_sites_or_bonds (which needn't be the next lowest)": [{"r²SCAN+rVV10_energy_above_this_one_eV_a_cell": 1.02, "added_atoms": "4 Cl bonded to 3 Y. Broken bonds of the surface's own: 2. New ones: 2."}]}, "structure": {"about": "Relaxed in r²SCAN+rVV10, in Cartesian Å, and without its 89 deepest atoms.", "cell": [[14.966, 0.0, 0.0], [-7.483, 12.961, 0.0], [0.0, 0.0, 30.0]], "added": ["Cl 1.76 5.27 12.22", "Cl -3.80 8.80 12.22", "Cl 1.97 11.87 12.20", "Cl 5.81 11.89 12.14"], "others": ["H -0.22 2.02 12.46", "H -5.62 12.11 12.46", "O -0.03 2.03 11.52", "O -5.68 12.00 11.51", "O 3.82 1.95 11.04", "O 11.35 2.35 11.03", "O 7.27 8.66 11.02", "O 9.40 5.24 10.89", "O 5.73 5.51 10.89", "O 7.32 2.20 10.89", "O -2.07 5.18 10.83", "O -1.96 12.15 10.83", "O 4.02 8.56 10.82", "Y 1.95 3.03 10.55", "Y 9.12 9.76 10.55", "Y 5.44 3.34 10.55", "Y 9.34 3.05 10.54", "Y 7.66 6.57 10.54", "Y 11.33 0.20 10.54", "Y -3.74 6.51 10.41", "Y 3.71 6.45 10.41", "Y 0.02 12.95 10.41", "Y 0.04 0.03 10.27", "Y -1.73 3.16 10.21", "Y -3.87 12.88 10.20", "Y 5.61 9.82 10.19", "Y 2.17 9.62 10.16", "Y -0.24 6.27 10.15", "Y -1.94 10.03 10.15", "O 1.65 7.44 9.85", "O -1.87 7.81 9.85", "O 0.21 10.67 9.84", "O 9.52 7.85 9.62", "O 3.41 4.31 9.62", "O 9.51 0.80 9.61", "O 3.78 11.15 9.56", "O 0.30 4.14 9.53", "O -4.05 10.63 9.53", "O 13.19 0.85 9.35", "O 7.59 11.00 9.35", "O 1.65 1.12 9.31"]}, "beyond_DFT": {"method": "The RPA is exact exchange and the random-phase approximation's correlation on PBEsol's orbitals, in our DFT code, as single points without spin on the r²SCAN+rVV10 structures, and rSE adds renormalised single excitations. The slabs have one shifted k-point, or 2×2 where that needed a large correction, and 10 Å or more of vacuum, and the response a cutoff of 200 eV, with our DFT code's own corrections for the mesh and that cutoff. A 2×2 mesh moved three such energies by at most 2%, and six with large corrections by 1 to 22% (about 0.02 eV at most). 400 eV moved three on Si(100) by about 1%. These values haven't been checked against measurements.", "k_mesh": "1×1", "reaction": "OH(surface) + HCl(g) → Cl(surface) + H₂O(g)", "mean_from_the_starting_surface_eV": {"RPA": -0.89, "RPA+rSE": -0.81}, "doubts": ["rSE may overbind on a metal with an empty d shell: against 13 measured adsorptions on TiO₂ it did so by a mean 29% (0.23 eV), where the plain RPA erred by 8%."]}, "run_times": ["r²SCAN+rVV10 relaxation of the starting surface in our DFT code, with other functionals' single points (138 atoms): 993 s on 16 vCPUs (AMD EPYC).", "r²SCAN+rVV10 relaxations of a gas in our DFT code, with other functionals' single points, 6 runs (2 to 4 atoms): 29 to 800 s each on 8 vCPUs (AMD EPYC).", "relaxations with the treatment undone, on the learned potential PET-MAD-S (1.6): 118 s on 16 vCPUs (Intel Xeon).", "HSE06 single points in our DFT code, from r²SCAN+rVV10's states, 2 runs (134 to 138 atoms): 5,564 to 6,585 s each on 32 vCPUs (AMD EPYC 9755, Intel Xeon).", "basin hopping on the learned potentials PET-MAD-XS and PET-MAD-S (1.6), 2 runs (134 atoms): 1,699 to 2,453 s each on 16 vCPUs (AMD EPYC).", "r²SCAN+rVV10 relaxations of a coverage's candidates in our DFT code, with other functionals' single points (134 atoms): 7,449 s on 16 vCPUs (Intel Xeon).", "relaxations with a learned potential, and not DFT (134 atoms): 2 s on one shared H100.", "r²SCAN+rVV10 relaxations of the surfaces that products leave behind, in our DFT code, with other functionals' single points (130 atoms): 1,529 s on 16 vCPUs (Intel Xeon).", "the RPA on PBEsol's orbitals, in our DFT code, 4 runs (2 to 138 atoms): 12 to 129 s each on one H100."]}